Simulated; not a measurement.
{"formula": "Mg2MnO4", "space_group": "P4_122", "property": "orbital make-up of the electronic states", "method": {"name": "r²SCAN+U (U = 1.7 eV on Mn), with Löwdin's projections of the states", "program": "our DFT code", "known_error": "In our tests on eleven compounds of Cr to Ni, VASP's U, which acts on other orbitals than our DFT code's, gave the d states 1 to 9 points more of the valence edge, in one made the lowest empty state another band's, and moved the d states' centre up by up to 0.4 eV and the anion's p down by up to 0.6 in the five where those were compared, while another choice of orbitals often changes a share by 10 to 60% of itself."}, "notes": ["Our DFT code projects the states on free atoms' orbitals, made orthogonal by Löwdin's method, and our own script averages over energy, so counts and shares are approximate.", "A shell's centre is the mean energy of the middle 80% of its filled states, over all its element's atoms, and its marks are the means around their 10% and 90% points. Its count includes its share of the bonds, so a formally empty shell has one too.", "What a shell has below the lowest energy that is counted, as in the 2s bands of N, O and F, is left out, so its count can be short.", "Energies are from the valence-band top, and states are counted down to −12 eV. A shell may have gaps between its marks, so its centre is a mean and needn't be a level. Weight in a distant band can pull a mark far out, and the centre too.", "The U lowers the filled states of the shell that it acts on and raises the empty ones, so these figures depend on its size.", "The shares of the highest filled and the lowest empty state are means over any states that are degenerate with them. Those within 0.3 eV can differ, since a flatter band nearby can outweigh that state.", "The rest of the states lies in shells that aren't named, such as most elements' outer s, or in no orbital, as between the atoms. Most metals' empty p shells aren't projected on, so their neighbours' counts and shares take in part of that weight.", "The remaining notes are on the crystal's structure and ground state.", "In our tests on oxides, the gap in r²SCAN with a U missed measured ones by 0.5 eV on average, and was about as often too wide as too narrow.", "r²SCAN+U can choose the wrong magnetic order, or give one to a crystal that really has none."], "caution": "The crystal's structure or ground state is in some doubt; see the notes after the results.", "values": {"filled_shells": {"Mn 3d": {"electrons_per_atom": 4.8, "centre_eV": -3.51, "lower_mark_eV": -5.4, "upper_mark_eV": -1.0}, "O 2p": {"electrons_per_atom": 5.2, "centre_eV": -2.19, "lower_mark_eV": -4.4, "upper_mark_eV": -0.5}}, "shares_within_0.3_eV_of_the_valence_band_top_percent": {"O 2p": 86, "Mn 3d": 12, "the rest": 2}, "shares_within_0.3_eV_of_the_conduction_band_bottom_percent": {"Mn 3d": 53, "O 2p": 38, "the rest": 9}, "shares_of_the_highest_filled_state_percent": {"O 2p": 82, "Mn 3d": 16, "the rest": 2}, "shares_of_the_lowest_empty_state_percent": {"Mn 3d": 52, "O 2p": 34, "the rest": 13}, "other_spins_edge_below_the_valence_band_top_eV": 0.26, "other_spins_edge_above_the_conduction_band_bottom_eV": 0.8, "top_and_bottom_have_opposite_spins": false}, "structure": {"cell": {"a": 5.904, "c": 8.231}, "sites": [["Mg", "4a", 0, 0.2527, 0], ["Mg", "4c", 0.2496, 0.2496, 0.375], ["Mn", "4b", 0.5, 0.2506, 0], ["O", "8d", 0.0334, 0.2684, 0.7495], ["O", "8d", 0.2657, 0.4827, 0.9817]], "relaxed_in": "r²SCAN+U (U = 1.7 eV on Mn)", "starting_structure": "a guess, made by putting other elements into another crystal's structure, and relaxing or resizing it with learned potentials"}, "ground_state": {"method": "r²SCAN+U", "program": "our DFT code", "energy_above_hull_meV_per_atom": 0, "magnetic_order": "ferromagnetic", "kind_of_order_is_decided_in_this_method": false}, "notes_on_the_results": {"notes": ["The remaining notes are on the crystal's structure and ground state.", "The magnetic order is undecided, since the lowest states are too close to rank with confidence.", "The gap depends on the order: in r²SCAN+U and on the same k-points, another state, with opposed spins and no net moment, has a gap that is 0.23 eV wider."]}, "run_times": {"this_property": ["Our DFT code, r²SCAN+U single point with density of states (28 atoms, 75 k-points, 700-point k-mesh for the density of states, spin-polarised): 1.8 min on 16 vCPUs (AMD EPYC)."]}}